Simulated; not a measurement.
{"formula": "Ag3SnCl8", "space_group": "C222", "property": "a calculation that gave no result", "of": {"calculation": "the spins' linear response", "settings": {"transition": "Curie", "functional": "r2SCAN"}}, "method": {"name": "the spins' linear response, for the crystal as relaxed in r²SCAN+rVV10", "program": "dft"}, "notes": ["The remaining notes are on the crystal's structure and ground state.", "Without a U, r²SCAN+rVV10 can turn an insulating oxide or halide with moments into a metal.", "r²SCAN+rVV10 can give a metal moments that are too large, or that the real one lacks, and can choose the wrong order."], "structure": {"cell": {"a": 7.055, "b": 11.012, "c": 7.614}, "sites": [["Ag", "2a", 0, 0, 0], ["Ag", "4k", 0.25, 0.25, 0.7632], ["Sn", "2d", 0, 0, 0.5], ["Cl", "4g", 0, 0.2352, 0], ["Cl", "4h", 0, 0.2259, 0.5], ["Cl", "8l", 0.25, -0.0026, 0.7218]], "relaxed_in": "r²SCAN+rVV10", "starting_structure": "a calculated one from the Alexandria database"}, "ground_state": {"method": "r²SCAN+rVV10", "program": "dft", "energy_above_hull_meV_per_atom": 13, "magnetic_order": "ferromagnetic"}, "notes_on_the_results": {"notes": ["The calculation in r²SCAN gave no ordering temperature. On the response's finer mesh some of its spins lose over half of their moment, which makes it another magnetic state, so there are no values.", "The remaining notes are on the crystal's structure and ground state.", "The ground state's Fermi level lies about 0.6 eV below a gap of about 1.2 eV, with 1 hole between them for every 12 atoms."]}, "run_times": {"this_calculation": ["r²SCAN single point (12 atoms, 48 k-points, spin-polarised, light settings): 33 s on 4 vCPUs (Intel Xeon).", "r²SCAN single point with exchange couplings (12 atoms, 384 k-points, spin-polarised): 52 min on 16 vCPUs (Intel Xeon).", "Together these used 14 vCPU-hours."]}}